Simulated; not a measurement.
{"formula": "K2P2O5F2", "space_group": "C2/c", "property": "orbital make-up of the electronic states", "method": {"name": "r²SCAN, with Löwdin's projections of the states", "program": "our DFT code", "known_error": "In our tests on 61 crystals, our DFT code and VASP agreed within 0.05 eV on a centre and 1 point on a share nine times in ten, but another choice of orbitals often changes a share by 10 to 60% of itself, and typically moves a centre by 0.1 eV, or by 0.3 for an early metal's d and 0.7 for a metal's p."}, "notes": ["Our DFT code projects the states on free atoms' orbitals, made orthogonal by Löwdin's method, and our own script averages over energy, so counts and shares are approximate.", "A shell's centre is the mean energy of the middle 80% of its filled states, over all its element's atoms, and its marks are the means around their 10% and 90% points. Its count includes its share of the bonds, so a formally empty shell has one too.", "What a shell has below the lowest energy that is counted, as in the 2s bands of N, O and F, is left out, so its count can be short.", "Energies are from the valence-band top, and states are counted down to −12 eV, or −17 for K 3p. A shell may have gaps between its marks, so its centre is a mean and needn't be a level. Weight in a distant band can pull a mark far out, and the centre too.", "The shares of the highest filled and the lowest empty state are means over any states that are degenerate with them. Those within 0.3 eV can differ, since a flatter band nearby can outweigh that state.", "The remaining notes are on the crystal's structure and ground state.", "The gap in r²SCAN is typically 20 to 30% too narrow, by our tests."], "caution": "Some of these results are doubtful; see the notes after them.", "values": {"filled_shells": {"K 3p": {"electrons_per_atom": 6.0, "centre_eV": -10.51, "lower_mark_eV": -10.7, "upper_mark_eV": -10.4}, "P 3p": {"electrons_per_atom": 1.1, "centre_eV": -4.94, "lower_mark_eV": -9.2, "upper_mark_eV": -1.5}, "O 2p": {"electrons_per_atom": 5.0, "centre_eV": -2.2, "lower_mark_eV": -6.0, "upper_mark_eV": -0.3}, "F 2p": {"electrons_per_atom": 5.5, "centre_eV": -5.2, "lower_mark_eV": -7.9, "upper_mark_eV": -3.1}}, "shares_within_0.3_eV_of_the_valence_band_top_percent": {"O 2p": 98, "the rest": 2}, "shares_within_0.3_eV_of_the_conduction_band_bottom_percent": {"O 2p": 4, "F 2p": 1, "the rest": 95}, "shares_of_the_highest_filled_state_percent": {"O 2p": 97, "F 2p": 1, "the rest": 1}, "shares_of_the_lowest_empty_state_percent": {"O 2p": 3, "F 2p": 1, "the rest": 97}}, "structure": {"cell": {"a": 12.594, "b": 7.552, "c": 7.229, "beta": 91.77}, "sites": [["K", "8f", 0.1406, 0.1357, 0.3666], ["P", "8f", 0.098, 0.3026, 0.8596], ["O", "4e", 0, 0.604, 0.25], ["O", "8f", 0.0609, 0.2005, 0.0205], ["O", "8f", 0.1707, 0.2164, 0.7291], ["F", "8f", 0.1527, 0.4782, 0.9315]], "relaxed_in": "r²SCAN", "starting_structure": "a measured one from the Crystallography Open Database"}, "ground_state": {"method": "r²SCAN", "program": "our DFT code", "energy_above_hull_meV_per_atom": 0, "magnetic_order": "none"}, "notes_on_the_results": {"notes": ["The highest energy at which K 3p holds most of the states is −10.40 eV, and the next band begins 0.25 eV above that.", "The rest of the states lies in shells that aren't named, such as most elements' outer s, or in no orbital, as between the atoms. At the conduction-band bottom it is so large that the named shells are a poor description. Most metals' empty p shells aren't projected on, so their neighbours' counts and shares take in part of that weight."]}, "run_times": {"this_property": ["Our DFT code, r²SCAN single point with density of states (22 atoms, 4×4×4 k-mesh, 648-point k-mesh for the density of states): 37 s on 16 vCPUs (AMD EPYC)."]}}